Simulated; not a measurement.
{"formula": "TlLaSe2", "space_group": "P6_3/mmc", "property": "spin–orbit splittings at the band edges", "method": {"name": "r²SCAN with spin–orbit coupling", "program": "dft", "known_error": "In our tests on 11 semiconductors with no atom heavier than tellurium, r²SCAN's split-off energies were typically 5% under the measured ones (in Carrier and Wei, arXiv:cond-mat/0403409), while its gaps are usually too narrow, and its spin splittings have had only one test against measurement (Sakano et al., arXiv:1205.3005)."}, "notes": ["The bands, and so the gap, were made self-consistent with spin–orbit coupling, with no atom moved.", "The crystal has an inversion, which with time reversal keeps every level twofold, so no band's spins are split.", "The remaining notes are on the crystal's structure and ground state.", "The gap in r²SCAN+rVV10 is typically 20 to 30% too narrow, by our tests.", "With spin–orbit coupling a gap in r²SCAN+rVV10 is usually too narrow, so it needn't be nearer the real one than the gap without."], "structure": {"cell": {"a": 4.373, "c": 15.337}, "sites": [["Tl", "2c", "1/3", "2/3", 0.25], ["La", "2a", 0, 0, 0], ["Se", "4f", "1/3", "2/3", 0.6071]], "relaxed_in": "r²SCAN+rVV10", "starting_structure": "a calculated one from the Alexandria database"}, "values": {"r²SCAN_gap_without_the_coupling_eV": 2.0, "r²SCAN_gap_with_the_coupling_eV": 1.87, "valence_top_at": "Γ", "conduction_bottom_at": "K", "valence_spin_splitting_meV": 0, "valence_spin_splitting_coefficient_α_eV_Å": 0, "conduction_spin_splitting_meV": 0, "conduction_spin_splitting_coefficient_α_eV_Å": 0}, "ground_state": {"method": "r²SCAN+rVV10", "program": "dft", "energy_above_hull_meV_per_atom": 7, "magnetic_order": "none"}, "notes_on_the_results": {"notes": ["Without the coupling, neither edge is a threefold level that lies clear of the other bands, so no split-off energy is given.", "The remaining notes are on the crystal's structure and ground state.", "The crystal lies 7 meV per atom above another structure of this formula, one built by analogy with a form of TlPrSe₂, in space group R-3m."]}, "run_times": {"this_property": ["r²SCAN single point, 2 runs (8 atoms): 7 s (243 k-points) and 9 s (54 k-points) on 4 vCPUs (Intel Xeon).", "r²SCAN single point with band energies, 2 runs (8 atoms, 54 k-points): 6 s (bands at 11 k-points) and 7 s (bands at 47 k-points) on 4 vCPUs.", "r²SCAN+SOC single point with band energies (8 atoms, 54 k-points, with a search for the band edges over many further k-points): 14 s on 16 vCPUs (Intel Xeon).", "Together these used 5.7 vCPU-minutes."]}}